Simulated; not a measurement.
{"formula": "Al2Se3", "space_group": "Cc", "property": "point defect", "of": {"defect": "interstitial Se"}, "method": {"name": "HSE06 supercell at one k-point, with the atoms held where r²SCAN left them after a search in PBEsol, and corrected for its size", "program": "VASP 6.6.1, with our DFT code for the band gap and the permittivities, and pydefect 0.10.1 for the correction"}, "notes": ["Charges from 0 to −2 were calculated, in a supercell of 50 atoms whose images lie 10.2 Å apart. There, at one mean-value k-point, away from Γ, VASP relaxed eleven defect structures with PBEsol, and then, with r²SCAN, the best at each charge that the defect held. A relaxation stops, often at its first step in the second functional, once it is predicted to gain under 4 meV more in the first or 8 meV in the second, and that gain is counted. One that runs out of steps may have up to 50 meV left. The size correction (after Kumagai and Oba) uses a static permittivity of 7.2 to 10.3 by axis.", "Only its likeliest places were calculated, so a lower one may have been missed. Only the nearest neighbours are listed, so longer bonds may be left out.", "The remaining notes are on the crystal's structure and ground state.", "The gap in r²SCAN is typically 20 to 30% too narrow, by our tests."], "caution": "Some of these results are doubtful; see the notes after them.", "values": {"host_band_gap_eV": 2.89, "stable_charges": [0, -2], "further_charges_may_be_stable": true, "transition_levels": [{"charges": "0/-2", "above_valence_band_eV": 1.72, "below_conduction_band_eV": 1.17}]}, "structure": {"cell": {"a": 11.824, "b": 6.78, "c": 7.392, "beta": 121.09}, "sites": [["Al", "4a", 0, 0.0657, 0], ["Al", "4a", 0.1589, 0.4035, 0.4879], ["Se", "4a", 0.0292, 0.4139, 0.1035], ["Se", "4a", 0.2021, 0.0889, 0.6288], ["Se", "4a", 0.3628, 0.4112, 0.1152]], "relaxed_in": "r²SCAN", "starting_structure": "a measured one from the Crystallography Open Database"}, "ground_state": {"method": "r²SCAN", "program": "our DFT code", "energy_above_hull_meV_per_atom": 0, "magnetic_order": "none"}, "notes_on_the_results": {"notes": ["VASP then ran HSE06 on four of the defect's structures and on the perfect cell, with the atoms held. Those are the states that were stable in r²SCAN or might become so, and the hybrid hasn't tested any other charge. The valence-band top is the perfect cell's highest level, moved by r²SCAN's step from its k-point to the true top, and the gap of 2.9 eV is HSE06's by our DFT code.", "As the Fermi level rises through the gap, the defect's charge goes from 0 to −2. (0/−2) lies 1.72 eV above the valence-band top and 1.17 eV below the conduction-band bottom. It takes more than one electron at once (negative U), and there the charge −1 lies 0.28 eV higher. No positive state was found to be stable in the gap.", "Counting from the valence-band top, the study from r²SCAN's energies, in the same gap, has (0/−2) at 1.74 eV.", "At a charge of −2, it has 3 Al at 2.41 to 2.57 Å, and one Se atom has moved 1.6 Å away from it. At a charge of 0, it has 3 Al at 2.57 to 2.90 Å and 2 Se at 2.60 to 2.62 Å, and one Se atom has moved 0.9 Å away from it.", "No run was made at a positive charge, since the search stops where PBEsol shows no level of the defect's own for more holes, so such a state isn't ruled out.", "HSE06 often makes so wide a gap too narrow, by a few tenths of an eV or, in the widest, by over 2 eV, so levels may lie further from one edge or both than is given, and one just inside the true gap may be missed."], "on_the_method": {"known_error": "This sort of defect wasn't checked systematically, but donors' levels deeper than 0.1 eV were 0.3 eV from measured ones on average, and anion vacancies' 0.5 eV."}}, "run_times": {"this_property": ["Our DFT code, r²SCAN single point (10 atoms, 36 k-points): 8 s on 4 vCPUs (AMD EPYC).", "Our DFT code, HSE06 single point with band energies (10 atoms, 36 k-points, bands at 5 k-points): 94 s on 16 vCPUs (AMD EPYC).", "Our DFT code, r²SCAN single point with band energies (10 atoms, 75 k-points, bands at 4 k-points): 13 s on 4 vCPUs (AMD EPYC).", "Our DFT code, r²SCAN DFPT Γ-point phonons, permittivity and Born charges with their ground state (10 atoms, 60 k-points, further k-points of its own for the field's response): 46 s on 16 vCPUs (AMD EPYC).", "pydefect, finite-size charge corrections, 19 runs: 2 to 5 s each on 4 vCPUs (AMD EPYC), summing to 55 s.", "Its runs, timed or not, include those on the perfect crystal, and the semilocal search for the defect's structures."]}}